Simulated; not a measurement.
{"formula": "CaYPt", "space_group": "C2/m", "property": "plasma frequency and Fermi velocity", "method": {"name": "r²SCAN", "program": "The DFT code and BoltzTraP2 26.3.1", "known_error": "In our tests on 28 metals, its plasma frequencies missed the measured ones by 13% in the median and were mostly too high, most of all in the magnets Fe and FeSn, at 1.7 and 2.6 times the measured."}, "notes": ["BoltzTraP2 interpolated the bands from 2488 irreducible k-points. The sums over the Fermi surface are at 300 K, without spin–orbit coupling. The plasma frequency is Drude's, unscreened. All electrons are taken to have one mean free path λ, which isn't calculated. Correlations that make electrons heavier are left out."], "values": {"plasma_frequency_eV": 2.93, "rms_fermi_velocity_1e5_m_per_s": 3.16, "resistivity_times_mean_free_path_1e-16_ohm_m2": 20.5, "lowest_plasma_frequency_eV": 2.55, "highest_plasma_frequency_eV": 3.21, "resistivity_times_mean_free_path_along_best_axis_1e-16_ohm_m2": 18.6, "resistivity_times_mean_free_path_along_worst_axis_1e-16_ohm_m2": 23.0}, "structure": {"cell": {"a": 7.238, "b": 8.408, "c": 5.867, "beta": 100.89}, "sites": [["Ca", "4i", 0.2261, 0, 0.4343], ["Y", "4g", 0, 0.294, 0], ["Pt", "4i", 0.1819, 0, 0.9187]], "relaxed_in": "r²SCAN", "starting_structure": "a calculated one from the Alexandria database"}, "ground_state": {"method": "r²SCAN", "program": "dft", "energy_above_hull_meV_per_atom": 62, "magnetic_order": "none"}, "notes_on_the_results": {"notes": ["The plasma frequency is 3.21 eV at 7° from a, 3.00 along b and 2.55 at 7° from the normal to the ab plane, with a root mean square of 2.93. On their own k-mesh, these sums have 0.96 states per eV and atom at the Fermi level.", "The resistivity times λ is 18.6 × 10⁻¹⁶ Ω m² at 2° from a, 20.4 along b and 23.0 at 2° from the normal to the ab plane, with a harmonic mean of 20.5.", "The remaining notes are on the crystal's structure and ground state.", "Another structure of this formula, one from OQMD in space group Pnma, lies 52 meV per atom below the crystal."]}, "run_times": {"this_property": ["r²SCAN single point with band energies (6 atoms, 240 k-points, bands at 130 k-points): 32 s on 4 vCPUs (Intel Xeon).", "r²SCAN single point with band energies, 7 runs (6 atoms, 240 k-points): from 16 s (bands at 320 k-points) to 58 s (bands at 968 k-points) on 16 vCPUs (Intel Xeon), summing to 3.9 min.", "BoltzTraP2, band interpolation and Boltzmann transport, 4 runs (6 atoms, 5 bands): from 3 s (130 irreducible k-points) to 36 s (2,488 irreducible k-points) on 4 vCPUs (AMD EPYC), summing to 48 s.", "Together these used 67 vCPU-minutes."]}}